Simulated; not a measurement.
{"formula": "Sc3Te3Se", "space_group": "I4_132", "property": "electric field gradients and quadrupole couplings", "method": {"name": "r²SCAN+rVV10", "program": "dft", "known_error": "In our tests on 74 crystals, 83 quadrupole couplings of various elements lay typically 10% from the measured ones, and within 25% four times in five, though small ones can be far off."}, "notes": ["The gradients are for atoms at rest. Vzz is the tensor's principal value of largest size. A coupling is the size of eQVzz/h, for the isotope's tabulated quadrupole moment Q (Stone, IAEA, INDC(NDS)-0833, 2021).", "Spin–orbit coupling is left out, which can move the gradients at and beside Te. In our tests it moved some heavy elements' by next to nothing, and Bi's in Bi₂Se₃ by over half."], "caution": "Some of these results are doubtful; see the notes after them.", "values": {"sites": {"Sc": {"Vzz_1e21_V_per_m2": -2.82, "asymmetry": 0.19, "Vzz_axis": "towards a neighbouring Te", "isotope": "45Sc", "quadrupole_coupling_size_MHz": 15.0, "highest_NQR_line_MHz": 3.21}, "Te": {"Vzz_1e21_V_per_m2": 4.42, "asymmetry": 0.62}, "Se": {"Vzz_1e21_V_per_m2": -1.1, "asymmetry": 0.0}}}, "structure": {"cell": {"a": 11.378}, "sites": [["Sc", "24g", 0.125, 0.1214, 0.3714], ["Te", "24h", 0.125, 0.3781, 0.8719], ["Se", "8a", 0.125, 0.125, 0.125]], "relaxed_in": "r²SCAN+rVV10", "starting_structure": "a calculated one from the Alexandria database"}, "ground_state": {"method": "r²SCAN+rVV10", "program": "dft", "energy_above_hull_meV_per_atom": 37, "magnetic_order": "none"}, "notes_on_the_results": {"notes": ["At Te and Se, a coarser mesh of k-points may change the gradient by up to a quarter, or by 0.04 × 10²¹ V/m² where it is small."]}, "run_times": {"this_property": ["r²SCAN+rVV10 single point with electric field gradients, 2 runs (28 atoms): 32 s (6×6×6 k-mesh) and 40 s (5×5×5 k-mesh) on 16 vCPUs (AMD EPYC)."]}}